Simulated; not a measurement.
{"formula": "CaSn2Te4", "space_group": "Cmcm", "property": "optical response and colour of a metal", "method": {"name": "r²SCAN+rVV10", "program": "dft", "known_error": "In our tests on 21 metals, its reflectance near 633 nm missed the measured one by 4 percentage points in the median, but by 19 to 28 in copper, TiN and AuAl₂, and in an earlier test by 38 in VN."}, "notes": ["The spectrum is that of independent particles, without local fields or spin–orbit coupling. The free electrons' damping isn't calculated, but taken as 0.1 eV. The transitions between bands are smeared by 0.1 eV, and their lifetimes, which would smooth peaks and dips, are left out.", "A reflectance is a flat surface's at normal incidence, and the colour is that of its mirror reflection in daylight. They and ε are means over polarisations. The film is free-standing and has that mean ε, and the sunlight is AM1.5G. The sphere is far smaller than the wavelength, and a value for a range is a mean over photon energy. The dip is the lowest clear local minimum from 390 to 750 nm, and its place is only rough."], "caution": "Some of these results are doubtful; see the notes after them.", "structure": {"cell": {"a": 4.443, "b": 14.592, "c": 13.869}, "sites": [["Ca", "4c", 0, 0.0938, 0.25], ["Sn", "8f", 0, 0.3627, 0.062], ["Te", "4a", 0, 0, 0], ["Te", "4c", 0, 0.4471, 0.25], ["Te", "8f", 0, 0.2751, 0.6417]], "relaxed_in": "r²SCAN+rVV10", "starting_structure": "a calculated one from the Alexandria database"}, "values": {"unscreened_plasma_energy_of_free_electrons_eV": null, "polarisation_of_plasmon_and_onset": "none, as they are those of the mean ε", "lowest_plasmon_eV": null, "interband_onset_eV": null, "reflectance_percent": {"450 nm": 51, "550 nm": 47, "633 nm": 49, "650 nm": 49}, "permittivity_at_633_nm": {"ε1": 10, "ε2": 17}, "dip_in_reflectance": {"wavelength_nm": 520, "reflectance_percent": 46}, "interband_ε2": {"0.5 eV": 27, "0.75 eV": 47, "1 eV": 25, "1.25 eV": 14, "1.5 eV": 16, "2 eV": 17, "3 eV": 19, "5 eV": 6.0}, "colour_CIELAB": {"L*": 74, "a*": 2, "b*": -3, "C*": 4}, "sunlight_absorbed_by_an_opaque_piece_percent": 50, "daylight_through_a_10_nm_film_percent": 25, "width_of_hyperbolic_range_eV": 0.0, "absorption_of_a_small_sphere_in_water_um2_per_um3": {"400 to 700 nm": 11, "700 to 1350 nm": 3.3}, "mean_interband_ε2_from_800_to_2500_nm": 27}, "ground_state": {"method": "r²SCAN+rVV10", "program": "dft", "energy_above_hull_meV_per_atom": 84, "magnetic_order": "none"}, "notes_on_the_results": {"notes": ["In this method it is a semimetal, whose few free carriers depend on how the Fermi level is smeared. Their plasma energy comes out about 0.6 eV (0.4 along a, 0.4 along b and 0.9 along c), which is too rough to count as a value, and the plasmon gets none either.", "Up to 8 eV, the mean ε₂ of the transitions between bands has local peaks of 48 at 0.8 eV and 19 at 3.1 eV. It is already over 1 at 0.3 eV, the lowest energy that is looked at, so no onset is given.", "At 633 nm, by axis, ε is 18 + 19i along a, 15 + 15i along b and −2.7 + 15i along c. Depending on the polarisation, it reflects 49% along a, 45% along b and 53% along c, a contrast of 8 points.", "The absorption of a small sphere of it in water has no strong, clear peak between 0.5 and 5 eV, but rises to 81 μm² per μm³ by 5 eV. The sphere's plasmon needs ε₁ near −3.5 and a small ε₂.", "From 2.53 eV to 3.39 eV, ε₁ is negative for one polarisation and positive for another, and that is the widest of several such stretches. But to count as hyperbolic it has to be larger in size than ε₂ in both, and no such range is 0.05 eV wide. Within that stretch it comes nearest at 3.05 eV, where ε is 3.2 + 20i along a, 9.6 + 22i along b and −6.9 + 16i along c.", "The remaining notes are on the crystal's structure and ground state.", "The ground state's bands, in r²SCAN+rVV10, touch or overlap only slightly, and that functional can close a real gap."]}, "run_times": {"this_property": ["r²SCAN+rVV10 single point with independent-particle optics (14 atoms, 180 k-points, 90-point k-mesh for the optics, 232 bands, k·p interpolation between the k-points): 67 s on 16 vCPUs (AMD EPYC)."]}}